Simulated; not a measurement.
{"material": "amorphous Mg₀.₈Si₀.₂O₁.₂ on GaN", "family": "amorphous insulators on GaN and silicon carbide", "design": {"channel": "GaN", "host": "Mg", "guest": "Si", "share": 0.2, "nitrogen": 0}, "what": "one periodic stack of amorphous Mg₀.₈Si₀.₂O₁.₂ and GaN(0001), with two interfaces", "formula": "Ga120Mg48H18N120O81Si12", "method": "Quenched from the melt with the learned potential PET-MAD, and partly relaxed in r²SCAN with the channel's inner planes held. The barriers use this stack's line-up, HSE06 edges for the channel, and dielectric-dependent PBE0 edges for the vibrating glass. The channel is two mirrored halves, whose backs are capped with hydrogen and face each other across a gap.", "check_against_measurements": {"summary": "Barriers for holes were compared with 18 photoemission values from three groups, mostly of simple oxides on GaN. A change of insulator within one group's values was 0.63 eV off, against 1.03 eV for predicting no change, but among the metal oxides alone it was hardly better than predicting no change. Barriers for electrons failed the same check (1.6 eV off, no better than no change), and oxynitrides, the interface's own dipole and the other properties are unchecked.", "properties": {"barrier for holes": {"bar": "missed, with an error in a change of 0.63 eV, where 0.5 was allowed and predicting no change gives 1.03", "least_change_taken_as_resolved": "0.65 eV"}}, "failed": {"barrier for electrons": "an error in a change of 1.63 eV, against a bar of 0.50 and 1.60 for predicting no change"}}, "known_limit": "Against 12 measured cases on GaN and SiC, ten of this method's conduction edges were within about 0.8 eV, as often high as low. MgO's was about 3 eV too low, and that of an oxide of Al and Ti 1.5 eV too high. So a change in the barrier for electrons between insulators was no better than predicting none.", "caveats": ["By our own rule, a cell is partly crystallised if its cations' strongest Bragg peak is over half a perfect crystal's. Glassy ones have 0.15 to 0.4 of it, and some lie between.", "The hybrid's gaps of these glasses can miss those of real films by about 2 eV either way. Silica's is 9.9 eV against a measured 8.9 (Afanas'ev and Stesmans, 2000), and MgO's barriers on GaN are 2.3 eV for holes and 0.1 for electrons, against a measured 1.2 and 2.8 (Supardan and colleagues, 2019)."], "why_null": "On GaN, this method put the conduction edge about 3 eV too low for MgO, and 1.5 eV too high for an oxide of Al and Ti, so it gives no barrier for electrons for insulators like those.", "against_photoemission": "This very pair wasn't compared. In the check's MgO on GaN, the insulator's conduction edge over the channel's valence edge is 2.91 eV below one group's measured value, and the barrier for holes is 1.12 eV above one group's measured value. This design may miss by another amount.", "quench_ps": 13.8, "partly_crystallised": false, "strongest_bragg_peak_of_the_cations": 0.228, "barriers_ev": {"electrons": null, "holes": 1.46}, "r2scan_gap_at_one_k_point_ev": 2.135, "largest_force_left_ev_angstrom": 0.056, "structure_from_learned_potential": {"lattice_angstrom": [[9.567, 5.524, 0.0], [-9.567, 5.524, 0.0], [0.0, 0.0, 46.282]], "sites_fractional": [["Ga", 0.9963, 0.4967, 0.6019], ["Ga", 0.163, 0.827, 0.6064], ["Ga", 0.9991, 0.9955, 0.6072], ["Ga", 0.1652, 0.3279, 0.6039], ["Ga", 0.3339, 0.6677, 0.6059], ["Ga", 0.3298, 0.1644, 0.607], ["Ga", 0.4945, 0.4928, 0.6045], ["Ga", 0.6674, 0.8346, 0.6065], ["Ga", 0.5037, 0.9987, 0.6063], ["Ga", 0.662, 0.3284, 0.6067], ["Ga", 0.8327, 0.6624, 0.6033], ["Ga", 0.8326, 0.1631, 0.6058], ["N", 0.167, 0.6656, 0.5913], ["N", 0.3328, 0.9944, 0.5944], ["N", 0.1632, 0.1601, 0.5917], ["N", 0.3304, 0.4996, 0.5916], ["N", 0.5018, 0.8327, 0.5925], ["N", 0.496, 0.3274, 0.5912], ["N", 0.6656, 0.6668, 0.5932], ["N", 0.8333, 0.9966, 0.5923], ["N", 0.667, 0.1639, 0.5924], ["N", 0.8275, 0.494, 0.5909], ["N", 0.0005, 0.8308, 0.5921], ["N", 0.9964, 0.3287, 0.5917], ["Ga", 0.1676, 0.6675, 0.5495], ["Ga", 0.3334, 0.9995, 0.5508], ["Ga", 0.1665, 0.1654, 0.5499], ["Ga", 0.3329, 0.5002, 0.5497], ["Ga", 0.5004, 0.8334, 0.55], ["Ga", 0.4994, 0.3321, 0.5498], ["Ga", 0.6662, 0.667, 0.5501], ["Ga", 0.8337, 0.9995, 0.5502], ["Ga", 0.6669, 0.1667, 0.5501], ["Ga", 0.8316, 0.4986, 0.5491], ["Ga", 0.0009, 0.834, 0.5499], ["Ga", 0.9994, 0.332, 0.5494], ["N", 0.0, 0.5, 0.5363], ["N", 0.1667, 0.8333, 0.5363], ["N", 0.0, 0.0, 0.5363], ["N", 0.1667, 0.3333, 0.5363], ["N", 0.3333, 0.6667, 0.5363], ["N", 0.3333, 0.1667, 0.5363], ["N", 0.5, 0.5, 0.5363], ["N", 0.6667, 0.8333, 0.5363], ["N", 0.5, 0.0, 0.5363], ["N", 0.6667, 0.3333, 0.5363], ["N", 0.8333, 0.6667, 0.5363], ["N", 0.8333, 0.1667, 0.5363], ["Ga", 0.0, 0.5, 0.494], ["Ga", 0.1667, 0.8333, 0.494], ["Ga", 0.0, 0.0, 0.494], ["Ga", 0.1667, 0.3333, 0.494], ["Ga", 0.3333, 0.6667, 0.494], ["Ga", 0.3333, 0.1667, 0.494], ["Ga", 0.5, 0.5, 0.494], ["Ga", 0.6667, 0.8333, 0.494], ["Ga", 0.5, 0.0, 0.494], ["Ga", 0.6667, 0.3333, 0.494], ["Ga", 0.8333, 0.6667, 0.494], ["Ga", 0.8333, 0.1667, 0.494], ["N", 0.1667, 0.6667, 0.4802], ["N", 0.3333, 1.0, 0.4802], ["N", 0.1667, 0.1667, 0.4802], ["N", 0.3333, 0.5, 0.4802], ["N", 0.5, 0.8333, 0.4802], ["N", 0.5, 0.3333, 0.4802], ["N", 0.6667, 0.6667, 0.4802], ["N", 0.8333, 1.0, 0.4802], ["N", 0.6667, 0.1667, 0.4802], ["N", 0.8333, 0.5, 0.4802], ["N", 0.0, 0.8333, 0.4802], ["N", 1.0, 0.3333, 0.4802], ["Ga", 0.1667, 0.6667, 0.4379], ["Ga", 0.3333, 1.0, 0.4379], ["Ga", 0.1667, 0.1667, 0.4379], ["Ga", 0.3333, 0.5, 0.4379], ["Ga", 0.5, 0.8333, 0.4379], ["Ga", 0.5, 0.3333, 0.4379], ["Ga", 0.6667, 0.6667, 0.4379], ["Ga", 0.8333, 1.0, 0.4379], ["Ga", 0.6667, 0.1667, 0.4379], ["Ga", 0.8333, 0.5, 0.4379], ["Ga", 0.0, 0.8333, 0.4379], ["Ga", 1.0, 0.3333, 0.4379], ["N", 0.0, 0.5, 0.4241], ["N", 0.1667, 0.8333, 0.4241], ["N", 0.0, 0.0, 0.4241], ["N", 0.1667, 0.3333, 0.4241], ["N", 0.3333, 0.6667, 0.4241], ["N", 0.3333, 0.1667, 0.4241], ["N", 0.5, 0.5, 0.4241], ["N", 0.6667, 0.8333, 0.4241], ["N", 0.5, 0.0, 0.4241], ["N", 0.6667, 0.3333, 0.4241], ["N", 0.8333, 0.6667, 0.4241], ["N", 0.8333, 0.1667, 0.4241], ["Ga", 0.0, 0.5, 0.3818], ["Ga", 0.1667, 0.8333, 0.3818], ["Ga", 0.0, 0.0, 0.3818], ["Ga", 0.1667, 0.3333, 0.3818], ["Ga", 0.3333, 0.6667, 0.3818], ["Ga", 0.3333, 0.1667, 0.3818], ["Ga", 0.5, 0.5, 0.3818], ["Ga", 0.6667, 0.8333, 0.3818], ["Ga", 0.5, 0.0, 0.3818], ["Ga", 0.6667, 0.3333, 0.3818], ["Ga", 0.8333, 0.6667, 0.3818], ["Ga", 0.8333, 0.1667, 0.3818], ["N", 0.1667, 0.6667, 0.3679], ["N", 0.3333, 1.0, 0.3679], ["N", 0.1667, 0.1667, 0.3679], ["N", 0.3333, 0.5, 0.3679], ["N", 0.5, 0.8333, 0.3679], ["N", 0.5, 0.3333, 0.3679], ["N", 0.6667, 0.6667, 0.3679], ["N", 0.8333, 1.0, 0.3679], ["N", 0.6667, 0.1667, 0.3679], ["N", 0.8333, 0.5, 0.3679], ["N", 0.0, 0.8333, 0.3679], ["N", 1.0, 0.3333, 0.3679], ["H", 0.3333, 1.0, 0.3459], ["H", 0.1667, 0.1667, 0.3459], ["H", 0.3333, 0.5, 0.3459], ["H", 0.5, 0.8333, 0.3459], ["H", 0.6667, 0.6667, 0.3459], ["H", 0.6667, 0.1667, 0.3459], ["H", 0.8333, 0.5, 0.3459], ["H", 0.0, 0.8333, 0.3459], ["H", 1.0, 0.3333, 0.3459], ["Ga", 0.9993, 0.4952, 0.9982], ["Ga", 0.1672, 0.8298, 0.9987], ["Ga", 0.0016, 0.9947, 0.0016], ["Ga", 0.1711, 0.3308, 0.0028], ["Ga", 0.3324, 0.6687, 0.9983], ["Ga", 0.3363, 0.164, 0.0], ["Ga", 0.4946, 0.4999, 0.999], ["Ga", 0.665, 0.8313, 0.9991], ["Ga", 0.4976, 0.9975, 0.0009], ["Ga", 0.6675, 0.3363, 0.0], ["Ga", 0.8355, 0.6675, 0.0001], ["Ga", 0.8363, 0.1633, 0.0028], ["N", 0.1637, 0.6619, 0.0131], ["N", 0.3316, 0.9962, 0.0143], ["N", 0.1688, 0.1636, 0.0147], ["N", 0.3334, 0.5026, 0.0138], ["N", 0.5002, 0.8318, 0.0138], ["N", 0.5002, 0.3364, 0.0131], ["N", 0.6637, 0.6634, 0.0126], ["N", 0.8325, 0.9939, 0.0145], ["N", 0.6672, 0.1673, 0.0137], ["N", 0.8358, 0.4994, 0.0134], ["N", 0.0023, 0.8295, 0.0146], ["N", 0.0037, 0.3328, 0.0141], ["Ga", 0.1663, 0.6662, 0.0554], ["Ga", 0.3325, 0.999, 0.0562], ["Ga", 0.1671, 0.1658, 0.0566], ["Ga", 0.3342, 0.5015, 0.0562], ["Ga", 0.5001, 0.8329, 0.0559], ["Ga", 0.5001, 0.3341, 0.0558], ["Ga", 0.6663, 0.6663, 0.0556], ["Ga", 0.8329, 0.9984, 0.0565], ["Ga", 0.6662, 0.1668, 0.0561], ["Ga", 0.8343, 0.5001, 0.0558], ["Ga", 0.0009, 0.8325, 0.0563], ["Ga", 0.0007, 0.3344, 0.0564], ["N", 0.0, 0.5, 0.0699], ["N", 0.1667, 0.8333, 0.0699], ["N", 0.0, 0.0, 0.0699], ["N", 0.1667, 0.3333, 0.0699], ["N", 0.3333, 0.6667, 0.0699], ["N", 0.3333, 0.1667, 0.0699], ["N", 0.5, 0.5, 0.0699], ["N", 0.6667, 0.8333, 0.0699], ["N", 0.5, 0.0, 0.0699], ["N", 0.6667, 0.3333, 0.0699], ["N", 0.8333, 0.6667, 0.0699], ["N", 0.8333, 0.1667, 0.0699], ["Ga", 0.0, 0.5, 0.1122], ["Ga", 0.1667, 0.8333, 0.1122], ["Ga", 0.0, 0.0, 0.1122], ["Ga", 0.1667, 0.3333, 0.1122], ["Ga", 0.3333, 0.6667, 0.1122], ["Ga", 0.3333, 0.1667, 0.1122], ["Ga", 0.5, 0.5, 0.1122], ["Ga", 0.6667, 0.8333, 0.1122], ["Ga", 0.5, 0.0, 0.1122], ["Ga", 0.6667, 0.3333, 0.1122], ["Ga", 0.8333, 0.6667, 0.1122], ["Ga", 0.8333, 0.1667, 0.1122], ["N", 0.1667, 0.6667, 0.1261], ["N", 0.3333, 1.0, 0.1261], ["N", 0.1667, 0.1667, 0.1261], ["N", 0.3333, 0.5, 0.1261], ["N", 0.5, 0.8333, 0.1261], ["N", 0.5, 0.3333, 0.1261], ["N", 0.6667, 0.6667, 0.1261], ["N", 0.8333, 1.0, 0.1261], ["N", 0.6667, 0.1667, 0.1261], ["N", 0.8333, 0.5, 0.1261], ["N", 0.0, 0.8333, 0.1261], ["N", 1.0, 0.3333, 0.1261], ["Ga", 0.1667, 0.6667, 0.1683], ["Ga", 0.3333, 1.0, 0.1683], ["Ga", 0.1667, 0.1667, 0.1683], ["Ga", 0.3333, 0.5, 0.1683], ["Ga", 0.5, 0.8333, 0.1683], ["Ga", 0.5, 0.3333, 0.1683], ["Ga", 0.6667, 0.6667, 0.1683], ["Ga", 0.8333, 1.0, 0.1683], ["Ga", 0.6667, 0.1667, 0.1683], ["Ga", 0.8333, 0.5, 0.1683], ["Ga", 0.0, 0.8333, 0.1683], ["Ga", 1.0, 0.3333, 0.1683], ["N", 0.0, 0.5, 0.1822], ["N", 0.1667, 0.8333, 0.1822], ["N", 0.0, 0.0, 0.1822], ["N", 0.1667, 0.3333, 0.1822], ["N", 0.3333, 0.6667, 0.1822], ["N", 0.3333, 0.1667, 0.1822], ["N", 0.5, 0.5, 0.1822], ["N", 0.6667, 0.8333, 0.1822], ["N", 0.5, 0.0, 0.1822], ["N", 0.6667, 0.3333, 0.1822], ["N", 0.8333, 0.6667, 0.1822], ["N", 0.8333, 0.1667, 0.1822], ["Ga", 0.0, 0.5, 0.2245], ["Ga", 0.1667, 0.8333, 0.2245], ["Ga", 0.0, 0.0, 0.2245], ["Ga", 0.1667, 0.3333, 0.2245], ["Ga", 0.3333, 0.6667, 0.2245], ["Ga", 0.3333, 0.1667, 0.2245], ["Ga", 0.5, 0.5, 0.2245], ["Ga", 0.6667, 0.8333, 0.2245], ["Ga", 0.5, 0.0, 0.2245], ["Ga", 0.6667, 0.3333, 0.2245], ["Ga", 0.8333, 0.6667, 0.2245], ["Ga", 0.8333, 0.1667, 0.2245], ["N", 0.1667, 0.6667, 0.2383], ["N", 0.3333, 1.0, 0.2383], ["N", 0.1667, 0.1667, 0.2383], ["N", 0.3333, 0.5, 0.2383], ["N", 0.5, 0.8333, 0.2383], ["N", 0.5, 0.3333, 0.2383], ["N", 0.6667, 0.6667, 0.2383], ["N", 0.8333, 1.0, 0.2383], ["N", 0.6667, 0.1667, 0.2383], ["N", 0.8333, 0.5, 0.2383], ["N", 0.0, 0.8333, 0.2383], ["N", 1.0, 0.3333, 0.2383], ["H", 0.3333, 1.0, 0.2603], ["H", 0.1667, 0.1667, 0.2603], ["H", 0.3333, 0.5, 0.2603], ["H", 0.5, 0.8333, 0.2603], ["H", 0.6667, 0.6667, 0.2603], ["H", 0.6667, 0.1667, 0.2603], ["H", 0.8333, 0.5, 0.2603], ["H", 0.0, 0.8333, 0.2603], ["H", 1.0, 0.3333, 0.2603], ["O", 0.9043, 0.1511, 0.8156], ["Mg", 0.1044, 0.0441, 0.7786], ["Si", 0.0433, 0.6719, 0.8805], ["O", 0.3459, 0.1658, 0.9607], ["Mg", 0.4992, 0.8391, 0.9422], ["O", 0.6633, 0.8312, 0.9584], ["Mg", 0.015, 0.3098, 0.9432], ["O", 0.3342, 0.6794, 0.6458], ["O", 0.7456, 0.5506, 0.8067], ["Mg", 0.1479, 0.9992, 0.676], ["O", 0.9939, 0.4773, 0.9571], ["Mg", 0.9235, 0.9406, 0.7356], ["O", 0.8725, 0.3297, 0.747], ["O", 0.049, 0.8658, 0.7559], ["O", 0.9856, 0.9797, 0.6468], ["O", 0.7875, 0.5576, 0.7421], ["Mg", 0.0768, 0.2405, 0.8406], ["O", 0.3772, 0.8371, 0.8415], ["O", 0.8172, 0.9687, 0.8681], ["Mg", 0.8989, 0.4852, 0.7767], ["O", 0.188, 0.3219, 0.9617], ["Mg", 0.7143, 0.6291, 0.7718], ["Mg", 0.4093, 0.8136, 0.8003], ["O", 0.1638, 0.005, 0.9139], ["O", 0.9619, 0.8736, 0.7002], ["Mg", 0.3938, 0.7608, 0.8779], ["Mg", 0.9559, 0.2374, 0.7749], ["Mg", 0.6057, 0.4982, 0.7216], ["Si", 0.9853, 0.6397, 0.657], ["Mg", 0.6768, 0.6657, 0.938], ["O", 0.0629, 0.8067, 0.8629], ["O", 0.5024, 0.0045, 0.9609], ["Mg", 0.0091, 0.0131, 0.8927], ["Mg", 0.7073, 0.1518, 0.7329], ["O", 0.9932, 0.6617, 0.9142], ["Mg", 0.3974, 0.8839, 0.7356], ["O", 0.7648, 0.327, 0.8104], ["Mg", 0.1848, 0.2541, 0.7327], ["Si", 0.3144, 0.423, 0.9377], ["O", 0.3165, 0.1548, 0.6461], ["O", 0.1001, 0.4681, 0.6959], ["Mg", 0.6374, 0.4705, 0.6645], ["O", 0.1534, 0.3221, 0.6433], ["O", 0.607, 0.372, 0.85], ["O", 0.57, 0.7571, 0.8918], ["O", 0.0257, 0.6827, 0.798], ["Mg", 0.3191, 0.826, 0.6718], ["O", 0.2816, 0.8659, 0.7725], ["O", 0.6602, 0.6334, 0.6879], ["Mg", 0.4809, 0.1615, 0.6656], ["Mg", 0.1532, 0.4592, 0.881], ["Mg", 0.8424, 0.9553, 0.8256], ["O", 0.4668, 0.5038, 0.9559], ["Si", 0.1101, 0.7673, 0.7696], ["Si", 0.6774, 0.008, 0.6619], ["O", 0.4706, 0.1592, 0.9076], ["Si", 0.5436, 0.0705, 0.8971], ["Mg", 0.3263, 0.325, 0.6685], ["Mg", 0.3087, 0.1629, 0.8855], ["O", 0.3288, 0.6126, 0.7958], ["Mg", 0.3276, 0.9986, 0.939], ["O", 0.9146, 0.548, 0.861], ["Mg", 0.4138, 0.6101, 0.7599], ["O", 0.8276, 0.8373, 0.9121], ["O", 0.6632, 0.8527, 0.6501], ["O", 0.5076, 0.0378, 0.8075], ["O", 0.4978, 0.3211, 0.6954], ["Mg", 0.7172, 0.5231, 0.8752], ["O", 0.5772, 0.0755, 0.8625], ["O", 0.3331, 0.3148, 0.9166], ["O", 0.5078, 0.8171, 0.7595], ["Si", 0.4421, 0.0048, 0.8403], ["O", 0.8433, 0.161, 0.9631], ["O", 0.8372, 0.674, 0.9606], ["Mg", 0.5058, 0.6457, 0.667], ["O", 0.9809, 0.1461, 0.9173], ["O", 0.532, 0.0024, 0.6482], ["O", 0.6739, 0.3379, 0.9597], ["O", 0.222, 0.4556, 0.8432], ["O", 0.9507, 0.6041, 0.69], ["O", 0.018, 0.123, 0.7532], ["O", 0.3303, 0.7168, 0.7085], ["Mg", 0.8466, 0.9941, 0.9445], ["O", 0.5204, 0.2966, 0.7956], ["Mg", 0.9155, 0.7101, 0.8294], ["O", 0.3337, 0.684, 0.9591], ["O", 0.341, 0.5022, 0.6864], ["Mg", 0.4359, 0.1105, 0.7771], ["O", 0.326, 0.9924, 0.6912], ["O", 0.4889, 0.4859, 0.6434], ["O", 0.7567, 0.711, 0.8596], ["O", 0.1715, 0.8254, 0.9586], ["O", 0.9732, 0.311, 0.8678], ["O", 0.8233, 0.13, 0.6464], ["O", 0.1389, 0.132, 0.8625], ["Mg", 0.6798, 0.1695, 0.9516], ["Si", 0.2564, 0.5432, 0.7094], ["Mg", 0.9272, 0.4011, 0.8372], ["O", 0.3404, 0.0641, 0.8478], ["O", 0.7548, 0.8233, 0.7593], ["Mg", 0.0098, 0.829, 0.9386], ["O", 0.5194, 0.5171, 0.758], ["O", 0.1804, 0.6501, 0.8846], ["O", 0.6713, 0.5034, 0.9157], ["O", 0.0479, 0.4328, 0.8007], ["Mg", 0.3925, 0.3491, 0.7806], ["O", 0.6542, 0.8836, 0.8071], ["Si", 0.7306, 0.8087, 0.8822], ["Mg", 0.1593, 0.6482, 0.9389], ["O", 0.1314, 0.7903, 0.6485], ["O", 0.0001, 0.9299, 0.8136], ["O", 0.6961, 0.1275, 0.9115], ["Si", 0.6691, 0.8956, 0.7721], ["Si", 0.6522, 0.3845, 0.8171], ["Si", 0.2078, 0.4667, 0.8086], ["O", 0.5092, 0.0917, 0.74], ["Mg", 0.9644, 0.4811, 0.7198], ["Mg", 0.8239, 0.7998, 0.6699], ["Mg", 0.9484, 0.7154, 0.7228], ["Mg", 0.7138, 0.1185, 0.8077], ["Mg", 0.3877, 0.1496, 0.7204], ["O", 0.0681, 0.6465, 0.745], ["O", 0.8503, 0.6511, 0.6438], ["O", 0.0071, 0.5176, 0.6418], ["Mg", 0.1687, 0.141, 0.9425], ["O", 0.2267, 0.4802, 0.9197], ["O", 0.2518, 0.4657, 0.7392], ["O", 0.7397, 0.062, 0.7659], ["O", 0.004, 0.9867, 0.9622], ["O", 0.689, 0.0344, 0.6958], ["Mg", 0.8309, 0.5142, 0.9399], ["O", 0.2176, 0.3304, 0.7965], ["O", 0.6451, 0.3169, 0.6454], ["O", 0.1654, 0.1806, 0.6933], ["Mg", 0.1427, 0.9793, 0.8427], ["Mg", 0.8491, 0.1448, 0.8875], ["Mg", 0.0164, 0.1579, 0.6648], ["O", 0.2978, 0.1727, 0.7566], ["Mg", 0.1681, 0.4934, 0.6569], ["Mg", 0.5143, 0.3284, 0.9345], ["O", 0.4326, 0.9086, 0.9071]]}, "structure_after_r2scan": {"lattice_angstrom": [[9.567, 5.524, 0.0], [-9.567, 5.524, 0.0], [0.0, 0.0, 46.282]], "sites_fractional": [["Ga", 0.9968, 0.4993, 0.6027], ["Ga", 0.1635, 0.8295, 0.6068], ["Ga", 0.9998, 0.9985, 0.6077], ["Ga", 0.1658, 0.3309, 0.6047], ["Ga", 0.3348, 0.671, 0.6064], ["Ga", 0.3304, 0.1675, 0.6076], ["Ga", 0.495, 0.4955, 0.6051], ["Ga", 0.6679, 0.8375, 0.607], ["Ga", 0.5039, 0.0012, 0.6068], ["Ga", 0.6627, 0.3312, 0.6073], ["Ga", 0.8333, 0.6652, 0.6038], ["Ga", 0.833, 0.1656, 0.6061], ["N", 0.1672, 0.6679, 0.5915], ["N", 0.3333, 0.997, 0.5946], ["N", 0.1639, 0.1633, 0.592], ["N", 0.331, 0.5023, 0.5918], ["N", 0.5027, 0.8356, 0.5926], ["N", 0.4968, 0.3302, 0.5916], ["N", 0.6664, 0.6695, 0.5934], ["N", 0.8337, 0.9991, 0.5925], ["N", 0.6673, 0.1664, 0.5926], ["N", 0.8284, 0.4967, 0.5912], ["N", 0.0011, 0.8336, 0.5923], ["N", 0.9968, 0.3314, 0.592], ["Ga", 0.1676, 0.6677, 0.5498], ["Ga", 0.3334, 0.9998, 0.5511], ["Ga", 0.1665, 0.1658, 0.5503], ["Ga", 0.3329, 0.5005, 0.5501], ["Ga", 0.5005, 0.8338, 0.5503], ["Ga", 0.4995, 0.3324, 0.5502], ["Ga", 0.6663, 0.6674, 0.5504], ["Ga", 0.8337, 0.9997, 0.5504], ["Ga", 0.6669, 0.167, 0.5504], ["Ga", 0.8317, 0.4987, 0.5495], ["Ga", 0.0009, 0.8343, 0.5502], ["Ga", 0.9994, 0.3323, 0.5498], ["N", 0.0, 0.5, 0.5363], ["N", 0.1667, 0.8333, 0.5363], ["N", 0.0, 0.0, 0.5363], ["N", 0.1667, 0.3333, 0.5363], ["N", 0.3333, 0.6667, 0.5363], ["N", 0.3333, 0.1667, 0.5363], ["N", 0.5, 0.5, 0.5363], ["N", 0.6667, 0.8333, 0.5363], ["N", 0.5, 0.0, 0.5363], ["N", 0.6667, 0.3333, 0.5363], ["N", 0.8333, 0.6667, 0.5363], ["N", 0.8333, 0.1667, 0.5363], ["Ga", 0.0, 0.5, 0.494], ["Ga", 0.1667, 0.8333, 0.494], ["Ga", 0.0, 0.0, 0.494], ["Ga", 0.1667, 0.3333, 0.494], ["Ga", 0.3333, 0.6667, 0.494], ["Ga", 0.3333, 0.1667, 0.494], ["Ga", 0.5, 0.5, 0.494], ["Ga", 0.6667, 0.8333, 0.494], ["Ga", 0.5, 0.0, 0.494], ["Ga", 0.6667, 0.3333, 0.494], ["Ga", 0.8333, 0.6667, 0.494], ["Ga", 0.8333, 0.1667, 0.494], ["N", 0.1667, 0.6667, 0.4802], ["N", 0.3333, 1.0, 0.4802], ["N", 0.1667, 0.1667, 0.4802], ["N", 0.3333, 0.5, 0.4802], ["N", 0.5, 0.8333, 0.4802], ["N", 0.5, 0.3333, 0.4802], ["N", 0.6667, 0.6667, 0.4802], ["N", 0.8333, 1.0, 0.4802], ["N", 0.6667, 0.1667, 0.4802], ["N", 0.8333, 0.5, 0.4802], ["N", 0.0, 0.8333, 0.4802], ["N", 1.0, 0.3333, 0.4802], ["Ga", 0.1667, 0.6667, 0.4379], ["Ga", 0.3333, 1.0, 0.4379], ["Ga", 0.1667, 0.1667, 0.4379], ["Ga", 0.3333, 0.5, 0.4379], ["Ga", 0.5, 0.8333, 0.4379], ["Ga", 0.5, 0.3333, 0.4379], ["Ga", 0.6667, 0.6667, 0.4379], ["Ga", 0.8333, 1.0, 0.4379], ["Ga", 0.6667, 0.1667, 0.4379], ["Ga", 0.8333, 0.5, 0.4379], ["Ga", 0.0, 0.8333, 0.4379], ["Ga", 1.0, 0.3333, 0.4379], ["N", 0.0, 0.5, 0.4241], ["N", 0.1667, 0.8333, 0.4241], ["N", 0.0, 0.0, 0.4241], ["N", 0.1667, 0.3333, 0.4241], ["N", 0.3333, 0.6667, 0.4241], ["N", 0.3333, 0.1667, 0.4241], ["N", 0.5, 0.5, 0.4241], ["N", 0.6667, 0.8333, 0.4241], ["N", 0.5, 0.0, 0.4241], ["N", 0.6667, 0.3333, 0.4241], ["N", 0.8333, 0.6667, 0.4241], ["N", 0.8333, 0.1667, 0.4241], ["Ga", 0.0, 0.5, 0.3818], ["Ga", 0.1667, 0.8333, 0.3818], ["Ga", 0.0, 0.0, 0.3818], ["Ga", 0.1667, 0.3333, 0.3818], ["Ga", 0.3333, 0.6667, 0.3818], ["Ga", 0.3333, 0.1667, 0.3818], ["Ga", 0.5, 0.5, 0.3818], ["Ga", 0.6667, 0.8333, 0.3818], ["Ga", 0.5, 0.0, 0.3818], ["Ga", 0.6667, 0.3333, 0.3818], ["Ga", 0.8333, 0.6667, 0.3818], ["Ga", 0.8333, 0.1667, 0.3818], ["N", 0.1667, 0.6667, 0.3679], ["N", 0.3333, 1.0, 0.3679], ["N", 0.1667, 0.1667, 0.3679], ["N", 0.3333, 0.5, 0.3679], ["N", 0.5, 0.8333, 0.3679], ["N", 0.5, 0.3333, 0.3679], ["N", 0.6667, 0.6667, 0.3679], ["N", 0.8333, 1.0, 0.3679], ["N", 0.6667, 0.1667, 0.3679], ["N", 0.8333, 0.5, 0.3679], ["N", 0.0, 0.8333, 0.3679], ["N", 1.0, 0.3333, 0.3679], ["H", 0.3333, 1.0, 0.3459], ["H", 0.1667, 0.1667, 0.3459], ["H", 0.3333, 0.5, 0.3459], ["H", 0.5, 0.8333, 0.3459], ["H", 0.6667, 0.6667, 0.3459], ["H", 0.6667, 0.1667, 0.3459], ["H", 0.8333, 0.5, 0.3459], ["H", 0.0, 0.8333, 0.3459], ["H", 1.0, 0.3333, 0.3459], ["Ga", 0.0003, 0.4982, 0.9982], ["Ga", 0.1682, 0.8327, 0.9987], ["Ga", 0.0027, 0.9977, 0.0017], ["Ga", 0.172, 0.3336, 0.0028], ["Ga", 0.3333, 0.6717, 0.9985], ["Ga", 0.337, 0.1667, 0.0001], ["Ga", 0.4953, 0.5027, 0.9991], ["Ga", 0.666, 0.8341, 0.9993], ["Ga", 0.4983, 0.9998, 0.0009], ["Ga", 0.6684, 0.3393, 0.0002], ["Ga", 0.8364, 0.6704, 0.0003], ["Ga", 0.8374, 0.166, 0.0029], ["N", 0.1647, 0.6648, 0.0132], ["N", 0.3326, 0.9989, 0.0144], ["N", 0.1698, 0.1666, 0.0147], ["N", 0.3342, 0.5051, 0.0139], ["N", 0.5012, 0.8343, 0.014], ["N", 0.5011, 0.3392, 0.0133], ["N", 0.6644, 0.6659, 0.0128], ["N", 0.8336, 0.9966, 0.0146], ["N", 0.6683, 0.17, 0.0138], ["N", 0.837, 0.5022, 0.0135], ["N", 0.0035, 0.8324, 0.0147], ["N", 0.0048, 0.3357, 0.0141], ["Ga", 0.1663, 0.6665, 0.0553], ["Ga", 0.3326, 0.9992, 0.056], ["Ga", 0.1672, 0.1661, 0.0565], ["Ga", 0.3342, 0.5018, 0.0561], ["Ga", 0.5001, 0.8332, 0.0558], ["Ga", 0.5001, 0.3344, 0.0557], ["Ga", 0.6662, 0.6665, 0.0555], ["Ga", 0.833, 0.9986, 0.0564], ["Ga", 0.6661, 0.167, 0.056], ["Ga", 0.8345, 0.5005, 0.0557], ["Ga", 0.0011, 0.8329, 0.0562], ["Ga", 0.0009, 0.3348, 0.0563], ["N", 0.0, 0.5, 0.0699], ["N", 0.1667, 0.8333, 0.0699], ["N", 0.0, 0.0, 0.0699], ["N", 0.1667, 0.3333, 0.0699], ["N", 0.3333, 0.6667, 0.0699], ["N", 0.3333, 0.1667, 0.0699], ["N", 0.5, 0.5, 0.0699], ["N", 0.6667, 0.8333, 0.0699], ["N", 0.5, 0.0, 0.0699], ["N", 0.6667, 0.3333, 0.0699], ["N", 0.8333, 0.6667, 0.0699], ["N", 0.8333, 0.1667, 0.0699], ["Ga", 0.0, 0.5, 0.1122], ["Ga", 0.1667, 0.8333, 0.1122], ["Ga", 0.0, 0.0, 0.1122], ["Ga", 0.1667, 0.3333, 0.1122], ["Ga", 0.3333, 0.6667, 0.1122], ["Ga", 0.3333, 0.1667, 0.1122], ["Ga", 0.5, 0.5, 0.1122], ["Ga", 0.6667, 0.8333, 0.1122], ["Ga", 0.5, 0.0, 0.1122], ["Ga", 0.6667, 0.3333, 0.1122], ["Ga", 0.8333, 0.6667, 0.1122], ["Ga", 0.8333, 0.1667, 0.1122], ["N", 0.1667, 0.6667, 0.1261], ["N", 0.3333, 1.0, 0.1261], ["N", 0.1667, 0.1667, 0.1261], ["N", 0.3333, 0.5, 0.1261], ["N", 0.5, 0.8333, 0.1261], ["N", 0.5, 0.3333, 0.1261], ["N", 0.6667, 0.6667, 0.1261], ["N", 0.8333, 1.0, 0.1261], ["N", 0.6667, 0.1667, 0.1261], ["N", 0.8333, 0.5, 0.1261], ["N", 0.0, 0.8333, 0.1261], ["N", 1.0, 0.3333, 0.1261], ["Ga", 0.1667, 0.6667, 0.1683], ["Ga", 0.3333, 1.0, 0.1683], ["Ga", 0.1667, 0.1667, 0.1683], ["Ga", 0.3333, 0.5, 0.1683], ["Ga", 0.5, 0.8333, 0.1683], ["Ga", 0.5, 0.3333, 0.1683], ["Ga", 0.6667, 0.6667, 0.1683], ["Ga", 0.8333, 1.0, 0.1683], ["Ga", 0.6667, 0.1667, 0.1683], ["Ga", 0.8333, 0.5, 0.1683], ["Ga", 0.0, 0.8333, 0.1683], ["Ga", 1.0, 0.3333, 0.1683], ["N", 0.0, 0.5, 0.1822], ["N", 0.1667, 0.8333, 0.1822], ["N", 0.0, 0.0, 0.1822], ["N", 0.1667, 0.3333, 0.1822], ["N", 0.3333, 0.6667, 0.1822], ["N", 0.3333, 0.1667, 0.1822], ["N", 0.5, 0.5, 0.1822], ["N", 0.6667, 0.8333, 0.1822], ["N", 0.5, 0.0, 0.1822], ["N", 0.6667, 0.3333, 0.1822], ["N", 0.8333, 0.6667, 0.1822], ["N", 0.8333, 0.1667, 0.1822], ["Ga", 0.0, 0.5, 0.2245], ["Ga", 0.1667, 0.8333, 0.2245], ["Ga", 0.0, 0.0, 0.2245], ["Ga", 0.1667, 0.3333, 0.2245], ["Ga", 0.3333, 0.6667, 0.2245], ["Ga", 0.3333, 0.1667, 0.2245], ["Ga", 0.5, 0.5, 0.2245], ["Ga", 0.6667, 0.8333, 0.2245], ["Ga", 0.5, 0.0, 0.2245], ["Ga", 0.6667, 0.3333, 0.2245], ["Ga", 0.8333, 0.6667, 0.2245], ["Ga", 0.8333, 0.1667, 0.2245], ["N", 0.1667, 0.6667, 0.2383], ["N", 0.3333, 1.0, 0.2383], ["N", 0.1667, 0.1667, 0.2383], ["N", 0.3333, 0.5, 0.2383], ["N", 0.5, 0.8333, 0.2383], ["N", 0.5, 0.3333, 0.2383], ["N", 0.6667, 0.6667, 0.2383], ["N", 0.8333, 1.0, 0.2383], ["N", 0.6667, 0.1667, 0.2383], ["N", 0.8333, 0.5, 0.2383], ["N", 0.0, 0.8333, 0.2383], ["N", 1.0, 0.3333, 0.2383], ["H", 0.3333, 1.0, 0.2603], ["H", 0.1667, 0.1667, 0.2603], ["H", 0.3333, 0.5, 0.2603], ["H", 0.5, 0.8333, 0.2603], ["H", 0.6667, 0.6667, 0.2603], ["H", 0.6667, 0.1667, 0.2603], ["H", 0.8333, 0.5, 0.2603], ["H", 0.0, 0.8333, 0.2603], ["H", 1.0, 0.3333, 0.2603], ["O", 0.9072, 0.1646, 0.8165], ["Mg", 0.1075, 0.0572, 0.7792], ["Si", 0.0445, 0.6808, 0.8809], ["O", 0.3464, 0.1698, 0.961], ["Mg", 0.5011, 0.8432, 0.9419], ["O", 0.6652, 0.8366, 0.9588], ["Mg", 0.0163, 0.3153, 0.9429], ["O", 0.3361, 0.6868, 0.6462], ["O", 0.7472, 0.5601, 0.8074], ["Mg", 0.1498, 0.0081, 0.6769], ["O", 0.9963, 0.4828, 0.9574], ["Mg", 0.9253, 0.9525, 0.7363], ["O", 0.8749, 0.3414, 0.7477], ["O", 0.0512, 0.8784, 0.7565], ["O", 0.9876, 0.9871, 0.6473], ["O", 0.7903, 0.57, 0.7423], ["Mg", 0.0822, 0.2514, 0.8409], ["O", 0.3789, 0.8464, 0.8419], ["O", 0.82, 0.9753, 0.8686], ["Mg", 0.9043, 0.4971, 0.7779], ["O", 0.1892, 0.3275, 0.9619], ["Mg", 0.7173, 0.6398, 0.7724], ["Mg", 0.4104, 0.8247, 0.8005], ["O", 0.1666, 0.0111, 0.9143], ["O", 0.9631, 0.885, 0.7008], ["Mg", 0.3961, 0.7681, 0.8779], ["Mg", 0.9576, 0.2489, 0.7754], ["Mg", 0.6082, 0.5103, 0.7222], ["Si", 0.9878, 0.6477, 0.6573], ["Mg", 0.679, 0.6717, 0.938], ["O", 0.0633, 0.8169, 0.8639], ["O", 0.5043, 0.0082, 0.9612], ["Mg", 0.0128, 0.0189, 0.8925], ["Mg", 0.7096, 0.1631, 0.7335], ["O", 0.9927, 0.6675, 0.9146], ["Mg", 0.3992, 0.8951, 0.7363], ["O", 0.7673, 0.337, 0.8111], ["Mg", 0.1874, 0.2649, 0.7333], ["Si", 0.3162, 0.4291, 0.9379], ["O", 0.3185, 0.1626, 0.6466], ["O", 0.1013, 0.4779, 0.6967], ["Mg", 0.6386, 0.4784, 0.6651], ["O", 0.1543, 0.3288, 0.6439], ["O", 0.608, 0.3784, 0.8505], ["O", 0.573, 0.7657, 0.8929], ["O", 0.0287, 0.6959, 0.7987], ["Mg", 0.3219, 0.8349, 0.6724], ["O", 0.2838, 0.8793, 0.7733], ["O", 0.6617, 0.6426, 0.688], ["Mg", 0.4822, 0.1697, 0.6665], ["Mg", 0.155, 0.4694, 0.8814], ["Mg", 0.8461, 0.9685, 0.8258], ["O", 0.4674, 0.5086, 0.9565], ["Si", 0.1125, 0.7803, 0.7703], ["Si", 0.678, 0.0142, 0.6621], ["O", 0.474, 0.1657, 0.9082], ["Si", 0.5463, 0.0771, 0.8974], ["Mg", 0.3284, 0.3338, 0.6693], ["Mg", 0.3128, 0.1715, 0.8854], ["O", 0.332, 0.6242, 0.7963], ["Mg", 0.3282, 0.0035, 0.9387], ["O", 0.9174, 0.5566, 0.8612], ["Mg", 0.4173, 0.6225, 0.7604], ["O", 0.8301, 0.8438, 0.9127], ["O", 0.6641, 0.8595, 0.6502], ["O", 0.5099, 0.0489, 0.808], ["O", 0.4994, 0.3309, 0.6958], ["Mg", 0.7177, 0.5286, 0.8757], ["O", 0.5798, 0.0838, 0.8628], ["O", 0.3351, 0.3209, 0.917], ["O", 0.5102, 0.8295, 0.7602], ["Si", 0.4446, 0.0141, 0.8406], ["O", 0.8455, 0.1659, 0.9634], ["O", 0.8384, 0.6785, 0.9611], ["Mg", 0.5066, 0.654, 0.6675], ["O", 0.9843, 0.1516, 0.9175], ["O", 0.5326, 0.0084, 0.6485], ["O", 0.6754, 0.3422, 0.9601], ["O", 0.2234, 0.4686, 0.8436], ["O", 0.9561, 0.6178, 0.6905], ["O", 0.0206, 0.1351, 0.7537], ["O", 0.3322, 0.7271, 0.7091], ["Mg", 0.8483, 0.9992, 0.9443], ["O", 0.5228, 0.3075, 0.796], ["Mg", 0.916, 0.718, 0.8302], ["O", 0.335, 0.6904, 0.9594], ["O", 0.3414, 0.5112, 0.687], ["Mg", 0.4385, 0.1219, 0.7776], ["O", 0.3277, 0.0013, 0.6918], ["O", 0.4897, 0.493, 0.6439], ["O", 0.7574, 0.7158, 0.8607], ["O", 0.1724, 0.8302, 0.9588], ["O", 0.9757, 0.3204, 0.8689], ["O", 0.8238, 0.1363, 0.6466], ["O", 0.1425, 0.1413, 0.8629], ["Mg", 0.6813, 0.1737, 0.9518], ["Si", 0.2578, 0.5536, 0.7101], ["Mg", 0.9302, 0.4087, 0.8376], ["O", 0.3427, 0.0723, 0.8486], ["O", 0.7571, 0.8348, 0.7601], ["Mg", 0.011, 0.835, 0.9385], ["O", 0.5226, 0.5294, 0.7586], ["O", 0.1821, 0.6602, 0.8857], ["O", 0.6715, 0.5084, 0.9163], ["O", 0.0507, 0.4443, 0.8008], ["Mg", 0.396, 0.3615, 0.7811], ["O", 0.6574, 0.8962, 0.8077], ["Si", 0.7329, 0.8156, 0.8827], ["Mg", 0.1609, 0.6544, 0.9386], ["O", 0.1337, 0.7974, 0.6487], ["O", 0.003, 0.9425, 0.814], ["O", 0.6983, 0.1318, 0.9119], ["Si", 0.6714, 0.9076, 0.7727], ["Si", 0.6542, 0.3939, 0.8176], ["Si", 0.2103, 0.4784, 0.8088], ["O", 0.5119, 0.1033, 0.7403], ["Mg", 0.9666, 0.493, 0.7206], ["Mg", 0.8258, 0.8083, 0.6705], ["Mg", 0.9517, 0.7278, 0.7235], ["Mg", 0.7158, 0.1295, 0.8084], ["Mg", 0.3896, 0.1599, 0.721], ["O", 0.0715, 0.6592, 0.7457], ["O", 0.8521, 0.6576, 0.6443], ["O", 0.0083, 0.524, 0.6426], ["Mg", 0.1701, 0.1469, 0.9422], ["O", 0.2297, 0.4877, 0.92], ["O", 0.2541, 0.4771, 0.74], ["O", 0.7427, 0.0739, 0.7664], ["O", 0.0058, 0.9925, 0.9625], ["O", 0.6899, 0.0404, 0.696], ["Mg", 0.8317, 0.5195, 0.9398], ["O", 0.2209, 0.3418, 0.7973], ["O", 0.6463, 0.3243, 0.646], ["O", 0.1679, 0.1898, 0.6939], ["Mg", 0.1454, 0.988, 0.8428], ["Mg", 0.8525, 0.1518, 0.8877], ["Mg", 0.0178, 0.1646, 0.6656], ["O", 0.3005, 0.1851, 0.7571], ["Mg", 0.1708, 0.5008, 0.6578], ["Mg", 0.5156, 0.3333, 0.9347], ["O", 0.4346, 0.9156, 0.9073]]}, "definitions": "The barrier for holes is the channel's valence edge less the insulator's, and that for electrons is the insulator's conduction edge less the channel's. By our own rule, the glass's valence edge passes over one filled level for every 20 anions, which in oxides usually puts it 0.2 to 0.7 eV under the highest, and with nitrogen can put it further. Its conduction edge passes over up to as many empty levels that are spread over fewer than ten atoms.", "run_times": ["r²SCAN and HSE06 on the channel's crystal (4 atoms): 11 s on 16 vCPUs (Intel Xeon).", "melt, quench and vibrations of the glass with PET-MAD, 6 runs (132 atoms): 2,830 to 3,625 s each on 4 vCPUs (AMD EPYC).", "r²SCAN relaxation of the glass in the DFT code, 6 runs (132 atoms): 139 to 285 s each on 16 vCPUs (AMD EPYC, Intel Xeon).", "levels of the glass in the DFT code, once with HSE06 and twice with dielectric-dependent PBE0, 6 runs (132 atoms): 309 to 537 s each on 16 vCPUs (AMD EPYC, Intel Xeon).", "melt and quench of the insulator on the channel with PET-MAD, 10 runs (309 atoms): 783 to 2,295 s each on 16 vCPUs (AMD EPYC, Intel Xeon).", "r²SCAN relaxation of the stack in the DFT code, 10 runs (399 atoms): 324 to 617 s each on 16 vCPUs (AMD EPYC, Intel Xeon)."]}